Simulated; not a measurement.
{"formula": "Sc6MgNi5", "space_group": "Cmmm", "property": "Bader charges", "method": {"name": "r²SCAN, with Bader's analysis of the density", "program": "our DFT code", "known_error": "In our tests on over 100 crystals, our DFT code's and VASP's mean charges of an element differed by 0.01 e in the median, and by about 0.3 e at most, in perchlorates, where our DFT code's match a calculation with all the electrons."}, "notes": ["Sites are numbered by element in the order of the structure's list, and are given only where an element's atoms differ by 0.05 e or more.", "A Bader charge is not an oxidation state: in a salt it's usually smaller, and in an alloy it also counts how the atoms share the space.", "Our own script averages the atoms' charges, and gives any maximum of the density on a bond between two like atoms of a non-metal or metalloid to those atoms.", "Electrons between the atoms, as in an electride, count as an atom's unless the density has a maximum there."], "structure": {"cell": {"a": 4.52, "b": 13.543, "c": 6.485}, "sites": [["Sc", "4k", 0, 0, 0.268], ["Sc", "8n", 0, 0.3265, 0.2575], ["Mg", "2b", 0.5, 0, 0], ["Ni", "2c", 0.5, 0, 0.5], ["Ni", "4i", 0, 0.1615, 0], ["Ni", "4j", 0, 0.1671, 0.5]], "relaxed_in": "r²SCAN", "starting_structure": "a calculated one from the Alexandria database"}, "values": {"mean_charges_e": {"Sc": 1.42, "Mg": 1.2, "Ni": -1.94}, "charges_of_unlike_sites_e": {"Ni1": -2.26, "Ni2": -2.17, "Ni3": -1.56}, "mean_basin_volumes_Å3": {"Sc": 11.6, "Mg": 7.9, "Ni": 24.2}}, "ground_state": {"method": "r²SCAN", "program": "our DFT code", "energy_above_hull_meV_per_atom": 53, "magnetic_order": "none"}, "run_times": {"this_property": ["Our DFT code, r²SCAN single point with Bader charges (12 atoms, 432 k-points): 64 s on 4 vCPUs (Intel Xeon)."]}}